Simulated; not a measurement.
{"formula": "Ca2CrNbO6", "space_group": "P2_1/c", "property": "core-level binding energy in X-ray photoemission", "of": {"line": "Ca 2p3/2"}, "method": {"name": "r²SCAN+U (U = 1 eV on Cr) without the valence electrons' spin–orbit coupling, with a core electron taken out of one atom in a supercell of 80 atoms, and the valence electrons relaxed (ΔSCF)", "program": "dft", "known_error": "We have set no line with a U against a measurement. Without one, r²SCAN's own energies in crystals with a gap were usually too high, by up to 1.3 eV for a 1s line and 3.8 for others."}, "notes": ["The spins were started in the crystal's antiferromagnetic order.", "Counted from the valence band's top, an energy tells as much of that top as of the atom's charge, and a spectrum that is counted from the Fermi level would lie higher.", "The energies are the calculation's own, with no measured line to set their scale. In the supercell, the DFT code's search for a lower state of the electrons was off. Satellites, vibrations and surfaces are left out.", "The remaining notes are on the crystal's structure and ground state.", "In our tests on oxides, the gap in r²SCAN with a U missed measured ones by 0.5 eV on average, and was about as often too wide as too narrow.", "r²SCAN+U can choose the wrong magnetic order, or give one to a crystal that really has none."], "values": {"binding_energy_from_the_valence_band_top_eV": 346.88, "counted_from": "the valence band's top"}, "structure": {"cell": {"a": 5.403, "b": 5.518, "c": 9.39, "beta": 124.93}, "sites": [["Ca", "4e", 0.2382, 0.0462, 0.7486], ["Cr", "2a", 0, 0, 0], ["Nb", "2d", 0.5, 0, 0.5], ["O", "4e", 0.1634, 0.2069, 0.4573], ["O", "4e", 0.2494, 0.7084, 0.4551], ["O", "4e", 0.3339, 0.0234, 0.25]], "relaxed_in": "r²SCAN+U (U = 1 eV on Cr)", "starting_structure": "a calculated one from the Open Quantum Materials Database"}, "ground_state": {"method": "r²SCAN+U", "program": "dft", "energy_above_hull_meV_per_atom": 0, "magnetic_order": "antiferromagnetic"}, "notes_on_the_results": {"notes": ["The same calculation in plain r²SCAN gives 347.24 eV.", "The hole leaves the supercell charged. The DFT code adds 0.38 eV for its periodic images, with the electrons' permittivity of 5.6 to 5.7 that it gives in PBEsol+U."]}, "run_times": {"this_property": ["r²SCAN+U single point (20 atoms, 24 k-points, spin-polarised): 18 s on 4 vCPUs (AMD EPYC).", "PBEsol+U DFPT permittivity and Born charges with their ground state (20 atoms, 90 k-points, further k-points of its own for the field's response, spin-polarised): 1.9 min on 16 vCPUs (AMD EPYC).", "pydefect, image-charge correction: 2 s on 4 vCPUs (AMD EPYC).", "r²SCAN+U ΔSCF core-level binding energy from a ground state and a core-hole run (80 atoms, 6 k-points, spin-polarised): 3.1 min on 16 vCPUs (AMD EPYC).", "r²SCAN single point (20 atoms, 24 k-points, spin-polarised): 17 s on 4 vCPUs (AMD EPYC).", "r²SCAN ΔSCF core-level binding energy from a ground state and a core-hole run (80 atoms, 6 k-points, spin-polarised): 2.7 min on 16 vCPUs (AMD EPYC).", "Together these used 2.1 vCPU-hours."]}}